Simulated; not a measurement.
{"material": "amorphous Pr₀.₇Ga₀.₃O₁.₅ on Ge", "family": "amorphous insulators on silicon, germanium and other cubic channels", "design": {"channel": "Ge", "host": "Pr", "guest": "Ga", "share": 0.3, "nitrogen": 0}, "what": "one cell of amorphous Pr₀.₇Ga₀.₃O₁.₅", "formula": "Ga12Pr28O60", "method": "Quenched from the melt with the learned potential PET-MAD, which also gave the vibrations, and relaxed with its cell in r²SCAN (our DFT code). The gap with vibrations is from one snapshot, so its difference from the gap at rest is noisy. A gap is at Γ. It passes over one filled level for every 20 anions, and up to as many empty ones that are spread over fewer than ten atoms. The optical permittivity is from r²SCAN in VASP.", "check_against_measurements": {"summary": "This method failed its check, against internal photoemission from one group on 12 channels and photoemission from seven groups on silicon. Between channels, a change in the insulator's conduction edge over the channel's valence edge was 0.68 eV off (root mean square), where 0.5 was allowed and predicting no change gives 0.70. A change of insulator was 0.69 eV off for electrons, against 0.64, and 0.87 for holes, against 0.92. Without silica, both were about twice as far off as predicting no change. Against internal photoemission, the conduction edges of insulators other than silica lay 0.5 eV too low on silicon, on average, and 0.5 eV too high on germanium. Barriers for holes were 0.7 eV too high on average, and Al₂O₃'s and HfO₂'s on silicon 0.9 to 2.3 eV too high. Nine of the alloy channels weren't compared, SiGe among them. The channel's gap, which the barrier for electrons subtracts, is unchecked, as are the density, the permittivity and the bonds.", "properties": {}}, "known_limit": "Where our DFT code holds a lanthanide's 4f shell in the core, it uses pslibrary's PAW files with an added f projector. That projector was set by agreement with VASP, so a repeat in VASP isn't wholly independent.", "caveats": ["The learned potential treated Pr as La. DFT has Pr with its 4f shell in the core, so the edges leave out any 4f levels.", "By our own rule, a cell is partly crystallised if its cations' strongest Bragg peak is over half a perfect crystal's. Glassy ones have 0.15 to 0.4 of it, and some lie between.", "The hybrid's gaps of these glasses can miss those of real films by about 2 eV either way. Silica's is 9.9 eV against a measured 8.9 (Afanas'ev and Stesmans, 2000)."], "quench_ps": 13.8, "partly_crystallised": false, "density_g_cm3": 6.072, "optical_permittivity_zz": 3.859, "gap_ev": {"r2scan": 3.629, "hse06": 4.612, "dielectric_dependent_pbe0": 5.423, "dielectric_dependent_pbe0_with_vibrations": 5.303}, "cations": {"Ga": {"anions_around": 4.25, "median_bond_angstrom": 1.87}, "Pr": {"anions_around": 6.714, "median_bond_angstrom": 2.462}}, "largest_force_left_ev_angstrom": 0.029, "structure_from_learned_potential": {"lattice_angstrom": [[11.715, 0.0, 0.0], [0.0, 11.715, 0.0], [0.0, 0.0, 11.715]], "sites_fractional": [["Pr", 0.23, 0.0416, 0.6973], ["Pr", 0.2109, 0.3803, 0.1725], ["O", 0.4682, 0.6531, 0.8825], ["Ga", 0.4606, 0.4256, 0.0313], ["Ga", 0.8499, 0.7743, 0.0651], ["O", 0.9909, 0.1727, 0.1725], ["Pr", 0.0048, 0.2052, 0.9705], ["Ga", 0.6689, 0.9295, 0.422], ["O", 0.5238, 0.9698, 0.3716], ["O", 0.7586, 0.649, 0.1224], ["Pr", 0.8376, 0.0285, 0.1768], ["O", 0.6544, 0.1061, 0.1481], ["Pr", 0.4035, 0.1352, 0.3863], ["Ga", 0.6081, 0.247, 0.2053], ["O", 0.732, 0.8827, 0.2862], ["O", 0.0122, 0.188, 0.4659], ["O", 0.3651, 0.3974, 0.6344], ["Pr", 0.4329, 0.8241, 0.4895], ["O", 0.3152, 0.9564, 0.8795], ["O", 0.8566, 0.6062, 0.6142], ["Pr", 0.5551, 0.0381, 0.7172], ["Pr", 0.6862, 0.2705, 0.9574], ["Pr", 0.0502, 0.597, 0.3189], ["O", 0.0666, 0.4895, 0.0982], ["O", 0.2342, 0.2365, 0.314], ["O", 0.1779, 0.7511, 0.2625], ["O", 0.2619, 0.9577, 0.397], ["O", 0.3716, 0.3827, 0.9057], ["Pr", 0.8632, 0.4648, 0.1432], ["O", 0.0903, 0.0479, 0.879], ["Pr", 0.0566, 0.64, 0.9543], ["O", 0.3724, 0.4953, 0.1373], ["Ga", 0.9906, 0.1854, 0.6317], ["O", 0.7028, 0.9099, 0.7979], ["Ga", 0.8673, 0.5152, 0.4838], ["Pr", 0.835, 0.4323, 0.7429], ["Pr", 0.6514, 0.68, 0.298], ["Pr", 0.7127, 0.2248, 0.5057], ["O", 0.9038, 0.8321, 0.6486], ["Pr", 0.9301, 0.9237, 0.819], ["O", 0.3797, 0.1628, 0.7681], ["O", 0.406, 0.9277, 0.6595], ["Pr", 0.0494, 0.6752, 0.636], ["Pr", 0.3356, 0.7447, 0.7876], ["Ga", 0.1755, 0.8272, 0.4035], ["Pr", 0.1786, 0.0691, 0.2182], ["O", 0.9777, 0.7049, 0.1483], ["O", 0.8693, 0.3564, 0.952], ["O", 0.2367, 0.5876, 0.6968], ["O", 0.7295, 0.3352, 0.1625], ["O", 0.8339, 0.5738, 0.3428], ["O", 0.0306, 0.0316, 0.6429], ["O", 0.454, 0.6649, 0.3619], ["O", 0.9499, 0.9029, 0.0599], ["O", 0.1828, 0.9014, 0.0886], ["O", 0.6914, 0.585, 0.7807], ["O", 0.2193, 0.4872, 0.3543], ["Pr", 0.6404, 0.6774, 0.9624], ["Ga", 0.1737, 0.9203, 0.9343], ["O", 0.5714, 0.0787, 0.9177], ["O", 0.3791, 0.0653, 0.1699], ["Pr", 0.521, 0.4867, 0.7701], ["O", 0.2848, 0.1787, 0.5462], ["O", 0.4685, 0.6621, 0.6314], ["O", 0.108, 0.2747, 0.69], ["O", 0.0295, 0.5213, 0.7969], ["Pr", 0.3397, 0.6872, 0.1416], ["Pr", 0.5397, 0.9485, 0.165], ["O", 0.7283, 0.01, 0.5397], ["O", 0.0313, 0.7785, 0.4525], ["O", 0.5271, 0.7491, 0.1387], ["O", 0.1954, 0.217, 0.046], ["O", 0.0298, 0.5117, 0.5045], ["O", 0.5, 0.2795, 0.0872], ["O", 0.8209, 0.1432, 0.3493], ["O", 0.247, 0.7388, 0.5165], ["O", 0.8688, 0.7337, 0.9121], ["O", 0.5986, 0.4742, 0.9787], ["Ga", 0.3968, 0.2462, 0.6355], ["Pr", 0.3483, 0.5629, 0.505], ["O", 0.8522, 0.2236, 0.6819], ["O", 0.5248, 0.1781, 0.5745], ["O", 0.0212, 0.9482, 0.2857], ["O", 0.2449, 0.6769, 0.9697], ["Pr", 0.1503, 0.3333, 0.473], ["O", 0.9916, 0.378, 0.3025], ["Pr", 0.7233, 0.7404, 0.6629], ["Ga", 0.9465, 0.231, 0.3194], ["Pr", 0.3738, 0.155, 0.9747], ["Ga", 0.0594, 0.8403, 0.1724], ["O", 0.1115, 0.8162, 0.8223], ["O", 0.653, 0.3373, 0.7776], ["O", 0.8261, 0.0911, 0.9511], ["O", 0.642, 0.7832, 0.4807], ["Ga", 0.7021, 0.9909, 0.9347], ["O", 0.5624, 0.2474, 0.3513], ["O", 0.7118, 0.8816, 0.0472], ["Pr", 0.934, 0.9542, 0.4849], ["Pr", 0.2067, 0.4231, 0.7864], ["O", 0.7798, 0.401, 0.5358]]}, "structure_after_r2scan": {"lattice_angstrom": [[12.016, 0.455, -0.02], [0.455, 11.546, 0.1], [-0.02, 0.1, 11.337]], "sites_fractional": [["Pr", 0.2157, 0.0538, 0.6885], ["Pr", 0.2336, 0.3901, 0.1587], ["O", 0.4479, 0.6707, 0.905], ["Ga", 0.46, 0.4388, 0.0456], ["Ga", 0.8639, 0.7709, 0.0405], ["O", 0.9712, 0.187, 0.1712], ["Pr", 0.0129, 0.2376, 0.9673], ["Ga", 0.6679, 0.9303, 0.4326], ["O", 0.5245, 0.9632, 0.3744], ["O", 0.7705, 0.6473, 0.0995], ["Pr", 0.8461, 0.0264, 0.1672], ["O", 0.6706, 0.1278, 0.1532], ["Pr", 0.4066, 0.1342, 0.3771], ["Ga", 0.6112, 0.2608, 0.2292], ["O", 0.7377, 0.8912, 0.2913], ["O", 0.026, 0.171, 0.4478], ["O", 0.3836, 0.4, 0.627], ["Pr", 0.4318, 0.8113, 0.4878], ["O", 0.3335, 0.981, 0.8896], ["O", 0.8697, 0.5867, 0.6216], ["Pr", 0.4947, 0.0031, 0.7593], ["Pr", 0.6792, 0.2717, 0.9697], ["Pr", 0.0542, 0.6023, 0.3071], ["O", 0.0626, 0.4851, 0.1285], ["O", 0.2409, 0.2407, 0.3028], ["O", 0.1831, 0.7462, 0.244], ["O", 0.2611, 0.9476, 0.3908], ["O", 0.3512, 0.387, 0.9405], ["Pr", 0.8561, 0.4622, 0.1491], ["O", 0.0965, 0.0755, 0.8713], ["Pr", 0.0661, 0.6065, 0.949], ["O", 0.377, 0.5219, 0.1518], ["Ga", 0.991, 0.1861, 0.6154], ["O", 0.6581, 0.8778, 0.8114], ["Ga", 0.8782, 0.491, 0.4694], ["Pr", 0.8142, 0.4252, 0.7409], ["Pr", 0.6673, 0.6935, 0.2925], ["Pr", 0.7019, 0.2122, 0.5421], ["O", 0.9132, 0.8326, 0.6458], ["Pr", 0.9531, 0.9407, 0.8146], ["O", 0.351, 0.187, 0.7771], ["O", 0.3677, 0.9055, 0.6594], ["Pr", 0.0426, 0.6713, 0.6182], ["Pr", 0.307, 0.7312, 0.7765], ["Ga", 0.1839, 0.8167, 0.3917], ["Pr", 0.17, 0.0768, 0.2236], ["O", 0.9856, 0.7121, 0.1342], ["O", 0.8414, 0.3622, 0.9568], ["O", 0.1772, 0.5852, 0.7522], ["O", 0.7095, 0.361, 0.1801], ["O", 0.8404, 0.5899, 0.3411], ["O", 0.0294, 0.0286, 0.6343], ["O", 0.4825, 0.6586, 0.3556], ["O", 0.9616, 0.9091, 0.0318], ["O", 0.1915, 0.9203, 0.087], ["O", 0.6804, 0.5931, 0.776], ["O", 0.2204, 0.4795, 0.3478], ["Pr", 0.6304, 0.6928, 0.9563], ["Ga", 0.1905, 0.9472, 0.9296], ["O", 0.5619, 0.0674, 0.9464], ["O", 0.3832, 0.0644, 0.1774], ["Pr", 0.5166, 0.499, 0.7678], ["O", 0.2973, 0.1853, 0.5389], ["O", 0.4417, 0.6421, 0.6294], ["O", 0.1109, 0.2631, 0.6654], ["O", 0.0647, 0.41, 0.8862], ["Pr", 0.3494, 0.7172, 0.1146], ["Pr", 0.5591, 0.9665, 0.1615], ["O", 0.7429, 0.999, 0.5457], ["O", 0.0429, 0.7797, 0.4415], ["O", 0.5379, 0.7722, 0.1302], ["O", 0.1925, 0.2151, 0.0572], ["O", 0.036, 0.508, 0.4982], ["O", 0.4943, 0.2889, 0.1114], ["O", 0.8182, 0.1352, 0.3672], ["O", 0.2599, 0.7098, 0.4943], ["O", 0.9016, 0.7299, 0.8855], ["O", 0.5855, 0.4748, 0.9714], ["Ga", 0.406, 0.2421, 0.6353], ["Pr", 0.3736, 0.5407, 0.4573], ["O", 0.8598, 0.2199, 0.6826], ["O", 0.5273, 0.1417, 0.6086], ["O", 0.0191, 0.9508, 0.2689], ["O", 0.2198, 0.699, 0.9729], ["Pr", 0.145, 0.3277, 0.4604], ["O", 0.9503, 0.3823, 0.3351], ["Pr", 0.7467, 0.7464, 0.6639], ["Ga", 0.926, 0.2298, 0.3258], ["Pr", 0.3728, 0.1673, 0.9921], ["Ga", 0.0692, 0.8438, 0.1488], ["O", 0.1441, 0.8645, 0.7972], ["O", 0.6467, 0.3346, 0.763], ["O", 0.8101, 0.086, 0.925], ["O", 0.6416, 0.7815, 0.4919], ["Ga", 0.7007, 0.9849, 0.9228], ["O", 0.5572, 0.2514, 0.3773], ["O", 0.7337, 0.8811, 0.0463], ["Pr", 0.9342, 0.9601, 0.4723], ["Pr", 0.2218, 0.3862, 0.7812], ["O", 0.7789, 0.3948, 0.5299]]}, "run_times": ["r²SCAN and HSE06 on the channel's crystal in our DFT code (8 atoms): 44 s on 16 vCPUs (Intel Xeon).", "melt, quench and vibrations of the glass with PET-MAD, 6 runs (100 atoms): 1,234 to 2,004 s each on 4 vCPUs (AMD EPYC, Intel Xeon).", "r²SCAN relaxation of the glass in our DFT code, 6 runs (100 atoms): 270 to 1,003 s each on 16 vCPUs (AMD EPYC, Intel Xeon).", "levels of the glass in our DFT code, once with HSE06 and twice with dielectric-dependent PBE0, 6 runs (100 atoms): 258 to 734 s each on 16 vCPUs (AMD EPYC, Intel Xeon).", "melt and quench of the insulator on the channel with PET-MAD, 10 runs (229 atoms): 833 to 2,059 s each on 16 vCPUs (AMD EPYC, Intel Xeon).", "r²SCAN relaxation of the stack in our DFT code, 10 runs (229 atoms): 389 to 681 s each on 16 vCPUs (AMD EPYC, Intel Xeon)."]}